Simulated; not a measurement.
{"material": "amorphous Hf₈₀Al₁₅Zr₅ oxynitride with 27% N", "family": "amorphous high-κ oxides", "design": {"base": "Hf", "second": "Zr", "second_percent": 5, "third": "Al", "third_percent": 15, "fourth": null, "fourth_percent": 0, "nitrogen": 27}, "nominal_atomic_percent": {"Al": 5.56, "Hf": 29.67, "N": 16.99, "O": 45.92, "Zr": 1.85}, "method": "One cell of this glass, which learned potentials quenched from the melt and DFT then relaxed. One cell's values scatter about the glass's. Springs kept the hot anions from pairing. So fast a quench leaves more disorder than a real glass has, and the composition may really crystallise or unmix. VASP then calculated the cells in r²SCAN+rVV10 at one k-point, without spin. A cell counts as relaxed if no force is over 0.15 eV/Å. A learned potential proposes how the ions follow a strain or a field, and directions in which it slides are pinned. That can leave one cell's modulus a fifth too high. The moduli are Voigt's averages, an upper bound. Neighbours are counted within 1.32 times the cation's usual distance to its three nearest anions, and their means are over the cations. The mean bond length averages each kind of bond's median. The formation energy is from the elements' crystals and molecules, whose runs had their own cutoff and k-meshes, with no correction. The electrons' responses are plain r²SCAN's. The spectrum is of independent electrons on a finer mesh, with the empty bands raised by HSE06's shift. Tauc's line is fitted where α is 30,000 to 200,000 per cm, and no gap is given where it ends well below the cells' lowest transitions. The index is at 633 nm, from ε∞ in a finite field, with that spectrum's dispersion.", "check_against_measurements": {"summary": "Against measurements on dense films and bulk glasses of oxides and oxynitrides, this method's mean error, and its root-mean-square error in a change, were: density 1% low and 5% (45 cases); Young's modulus 18% low and 21% (29 cases); index 1% high and 3% (34 cases); dielectric constant κ 3% low and 37% (76 cases); Tauc gap 13% low and 23% (31 cases, and 1 with no value). Over amorphous materials of all sorts, they were 1% high and 2% for 50 bond lengths, and 1% high and 13% for 53 coordination numbers. No formation energy or thermal conductivity was compared.", "properties": {"density": {"bar": "met", "least_change_taken_as_resolved": "12%"}, "Young's modulus": {"bar": "missed, with an error in a change of 21% (23% among films), against a bar of 11% and 64% for predicting no change", "least_change_taken_as_resolved": "26%"}, "refractive index": {"bar": "missed, with an error in a change of 4.1% among films, against a bar of 3.5% and 19% for predicting no change", "least_change_taken_as_resolved": "7%"}, "dielectric constant κ": {"bar": "missed, with an error in a change of 37% (45% among films), against a bar of 15% and 90% for predicting no change", "least_change_taken_as_resolved": "57%"}, "Tauc gap": {"bar": "missed, with an error in a change of 23%, against a bar of 9% and 39% for predicting no change", "least_change_taken_as_resolved": "26%"}, "mean bond length": {"bar": "missed, with an error in a change of 2.7% among films, against a bar of 2% and 22% for predicting no change", "least_change_taken_as_resolved": "4%"}, "mean coordination number": {"bar": "missed, with an error in a change of 13% (15% among films), against a bar of 10% and 69% for predicting no change", "least_change_taken_as_resolved": "17%"}}}, "atoms_in_the_cell": {"Al": 6, "Hf": 31, "N": 18, "O": 48, "Zr": 2}, "density_g_per_cm3": 8.918, "youngs_modulus_gpa": 166.579, "mean_coordination": 5.846, "mean_bond_length_angstrom": 2.093, "formation_energy_ev_per_atom": -3.064, "static_dielectric_constant": 20.158, "refractive_index": 2.256, "tauc_gap_ev": 3.819, "bulk_modulus_gpa": 151.498, "shear_modulus_gpa": 63.254, "electronic_dielectric_constant": 4.864, "hse06_gap_between_levels_at_gamma_ev": 3.746, "failures": [], "structure_from_the_learned_potential": {"cubic_cell_side_angstrom": 10.887, "positions_angstrom": {"Al": [[8.413, 3.884, 8.146], [5.888, 0.568, 10.434], [6.526, 4.853, 6.157], [2.509, 6.615, 9.289], [9.135, 0.422, 3.709], [6.162, 7.769, 7.003]], "Hf": [[0.839, 5.922, 4.011], [8.961, 7.649, 1.777], [0.957, 9.283, 8.999], [4.155, 4.153, 3.698], [0.242, 5.596, 0.209], [5.933, 8.395, 10.115], [6.315, 1.755, 2.861], [3.415, 10.662, 1.344], [3.575, 7.947, 4.156], [10.385, 5.739, 6.871], [4.052, 6.493, 1.092], [0.215, 0.138, 0.957], [1.381, 3.026, 5.747], [10.017, 0.816, 6.353], [3.51, 1.356, 8.369], [9.103, 0.063, 9.327], [8.896, 7.322, 9.107], [5.783, 5.289, 9.283], [6.525, 4.745, 1.529], [6.745, 6.638, 3.918], [1.007, 10.034, 4.324], [0.84, 2.882, 2.35], [8.526, 2.634, 0.396], [3.561, 3.0, 0.613], [8.91, 3.654, 4.376], [1.351, 8.177, 1.52], [8.874, 8.262, 5.65], [3.345, 5.825, 6.408], [3.485, 9.271, 7.067], [6.501, 10.769, 7.616], [6.299, 9.622, 2.399]], "N": [[6.861, 7.093, 8.744], [5.094, 3.225, 2.017], [7.152, 6.642, 5.907], [0.106, 3.911, 3.968], [5.129, 5.831, 2.757], [4.386, 7.566, 6.098], [2.87, 9.756, 5.118], [4.662, 0.243, 2.911], [2.876, 5.945, 4.257], [9.883, 10.021, 4.955], [7.126, 10.227, 9.528], [8.866, 1.796, 4.899], [1.341, 5.074, 6.305], [10.663, 3.538, 0.616], [9.881, 7.664, 7.378], [7.557, 0.094, 2.955], [2.52, 10.516, 8.388], [6.662, 4.196, 7.845]], "O": [[2.513, 3.984, 2.039], [10.049, 6.524, 4.994], [3.046, 2.288, 6.652], [2.141, 7.822, 7.927], [9.478, 5.271, 8.695], [8.153, 8.147, 3.612], [7.969, 3.198, 2.346], [5.319, 2.294, 4.548], [5.494, 1.283, 8.793], [1.004, 7.485, 10.209], [7.255, 9.197, 6.511], [2.53, 2.679, 9.556], [9.08, 4.196, 6.408], [0.955, 0.984, 5.277], [4.765, 4.657, 5.677], [4.158, 1.129, 10.865], [0.323, 0.926, 9.923], [7.042, 4.479, 4.473], [10.384, 9.158, 1.656], [9.19, 0.701, 0.404], [2.67, 2.615, 4.133], [4.328, 4.707, 10.79], [7.96, 5.913, 2.404], [5.233, 9.04, 8.159], [9.087, 2.606, 9.258], [0.202, 2.465, 7.369], [10.812, 6.545, 2.146], [3.44, 8.37, 1.971], [3.891, 5.67, 8.373], [8.288, 0.792, 7.513], [6.771, 1.582, 0.649], [4.698, 0.183, 6.573], [1.329, 8.02, 3.712], [5.22, 9.915, 0.536], [1.676, 10.238, 2.473], [2.078, 6.251, 1.084], [6.014, 6.482, 0.291], [5.555, 8.352, 3.749], [10.554, 10.434, 7.838], [3.911, 7.545, 10.197], [1.698, 9.758, 0.105], [1.99, 1.488, 1.275], [7.25, 4.178, 10.612], [9.344, 6.562, 0.061], [1.325, 5.068, 9.479], [10.543, 1.102, 2.699], [9.784, 9.119, 9.828], [7.36, 8.552, 0.943]], "Zr": [[3.839, 0.976, 4.856], [0.515, 2.862, 9.396]]}}, "structure_relaxed_by_dft": {"cubic_cell_side_angstrom": 10.87, "positions_angstrom": {"Al": [[8.399, 3.88, 8.14], [5.895, 0.564, 10.421], [6.521, 4.826, 6.146], [2.487, 6.598, 9.277], [9.133, 0.434, 3.686], [6.156, 7.757, 6.997]], "Hf": [[0.826, 5.917, 4.022], [8.949, 7.636, 1.797], [0.956, 9.275, 8.975], [4.157, 4.12, 3.72], [0.216, 5.589, 0.198], [5.906, 8.379, 10.1], [6.332, 1.762, 2.912], [3.425, 10.624, 1.339], [3.571, 7.926, 4.141], [10.349, 5.733, 6.875], [4.033, 6.468, 1.09], [0.225, 0.129, 0.943], [1.357, 3.022, 5.739], [9.993, 0.819, 6.335], [3.527, 1.365, 8.348], [9.096, 0.093, 9.306], [8.881, 7.356, 9.117], [5.786, 5.274, 9.277], [6.506, 4.74, 1.527], [6.71, 6.636, 3.926], [0.987, 10.004, 4.293], [0.884, 2.861, 2.369], [8.513, 2.637, 0.4], [3.58, 2.971, 0.628], [8.89, 3.681, 4.347], [1.347, 8.158, 1.507], [8.857, 8.253, 5.648], [3.329, 5.816, 6.411], [3.487, 9.251, 7.055], [6.487, 10.756, 7.597], [6.321, 9.596, 2.386]], "N": [[6.853, 7.081, 8.725], [5.103, 3.204, 2.047], [7.148, 6.62, 5.907], [0.112, 3.898, 3.959], [5.098, 5.817, 2.762], [4.395, 7.553, 6.076], [2.852, 9.728, 5.1], [4.68, 0.232, 2.907], [2.859, 5.936, 4.256], [9.848, 10.011, 4.94], [7.126, 10.212, 9.508], [8.844, 1.818, 4.86], [1.316, 5.085, 6.264], [10.688, 3.513, 0.602], [9.878, 7.676, 7.387], [7.567, 0.096, 2.925], [2.524, 10.508, 8.373], [6.64, 4.175, 7.836]], "O": [[2.536, 3.99, 2.029], [9.988, 6.51, 4.991], [3.03, 2.302, 6.633], [2.137, 7.811, 7.909], [9.441, 5.284, 8.701], [8.106, 8.16, 3.606], [7.976, 3.209, 2.337], [5.275, 2.284, 4.57], [5.503, 1.286, 8.785], [0.965, 7.468, 10.179], [7.239, 9.182, 6.496], [2.547, 2.681, 9.549], [9.042, 4.191, 6.4], [0.955, 0.975, 5.262], [4.752, 4.648, 5.694], [4.163, 1.107, 10.835], [0.333, 0.907, 9.89], [6.988, 4.458, 4.444], [10.375, 9.141, 1.682], [9.192, 0.719, 0.406], [2.637, 2.607, 4.102], [4.374, 4.673, 10.799], [7.934, 5.904, 2.418], [5.234, 9.026, 8.147], [9.073, 2.599, 9.25], [0.191, 2.462, 7.351], [10.787, 6.522, 2.133], [3.434, 8.339, 1.954], [3.89, 5.656, 8.37], [8.27, 0.798, 7.488], [6.765, 1.594, 0.649], [4.663, 0.187, 6.577], [1.32, 8.001, 3.697], [5.226, 9.891, 0.533], [1.69, 10.213, 2.454], [2.061, 6.228, 1.04], [5.99, 6.496, 0.303], [5.539, 8.341, 3.733], [10.536, 10.432, 7.812], [3.882, 7.532, 10.173], [1.697, 9.727, 0.097], [2.017, 1.471, 1.273], [7.237, 4.191, 10.59], [9.306, 6.563, 0.072], [1.308, 5.058, 9.432], [10.565, 1.081, 2.705], [9.795, 9.142, 9.835], [7.367, 8.527, 0.921]], "Zr": [[3.789, 0.958, 4.856], [0.537, 2.86, 9.388]]}}, "run_times": ["melt and quench on the learned potential PET-MAD-S 1.6 (with VASP's single points, to correct its pressure), 6 runs (97 to 105 atoms): 4,575 to 6,241 s each on 4 vCPUs (AMD EPYC, Intel Xeon).", "r²SCAN+rVV10 relaxation in VASP, 6 runs (97 to 105 atoms): 394 to 1,379 s each on 16 vCPUs (AMD EPYC).", "r²SCAN response to a field in VASP, 4 runs (100 to 105 atoms): 947 to 1,639 s each on 16 vCPUs (AMD EPYC, Intel Xeon).", "r²SCAN+rVV10 force constants in VASP, 4 runs (100 to 105 atoms): 571 to 1,027 s each on 16 vCPUs (AMD EPYC, Intel Xeon).", "r²SCAN+rVV10 elastic constants in VASP, 6 runs (97 to 105 atoms): 842 to 1,601 s each on 16 vCPUs (AMD EPYC, Intel Xeon).", "HSE06 levels in VASP, 4 runs (100 to 105 atoms): 171 to 291 s each on 16 vCPUs (AMD EPYC, Intel Xeon).", "r²SCAN optical spectrum in VASP, 4 runs (100 to 105 atoms): 540 to 901 s each on 16 vCPUs (AMD EPYC)."]}